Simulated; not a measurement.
{"formula": "LiNbO3", "space_group": "R3c", "property": "point defect", "of": {"defect": "Zn on Li's site"}, "method": {"name": "DD-RSH-CAM supercell at one k-point, with the atoms relaxed from where r²SCAN left them after a search in PBEsol, and corrected for its size, with r²SCAN's changes of energy in a larger supercell of 190 atoms", "program": "VASP 6.6.1, with our DFT code for the band gap and the permittivities, and pydefect 0.10.1 for the correction", "known_error": "Seventeen donors' levels were 0.19 eV from measured ones on average, but the six deeper than 0.1 eV were 0.4 off and the worst 1.7; those tests had no larger supercell and no relaxation in the hybrid. This method failed a later check on impurities of many sorts, though it would have passed without the cases in Ge. It missed 6 of 24 measured levels, and we allowed at most a fifth. With each missed one put at a band edge, it was off by 19% of the gap on average, and a guess of mid-gap by 28%. That leaves out 82 more, which it hadn't settled or hadn't been run for. Of the 17 in hosts other than Ge it missed 3, and was off by 14%, against that guess's 25%."}, "notes": ["Charges from +1 to −1 were calculated, in a supercell of 80 atoms whose images lie 10.3 Å apart. There, at one mean-value k-point, away from Γ, VASP relaxed twelve defect structures with PBEsol, and then, with r²SCAN, the best at each charge that the defect held. A relaxation stops, often at its first step in the second functional, once it is predicted to gain under 4 meV more in the first or 8 meV in the second, and that gain is counted. One that runs out of steps may have up to 50 meV left. The size correction (after Kumagai and Oba) uses a static permittivity of 24 to 39 by axis.", "Only the nearest neighbours are listed, so longer bonds may be left out.", "The remaining notes are on the crystal's structure and ground state.", "In a wide-gap oxide of Ti, V, Nb, Ta, Mo or W, the gap in r²SCAN is typically 0 to 15% below the measured edge of absorption, by our tests."], "caution": "Some of these results are doubtful; see the notes after them.", "structure": {"cell": {"a": 5.137, "c": 13.885}, "sites": [["Li", "6a", 0, 0, 0], ["Nb", "6a", 0, 0, 0.2178], ["O", "18b", 0.0448, 0.3436, 0.2808]], "relaxed_in": "r²SCAN", "starting_structure": "a measured one from the Crystallography Open Database"}, "values": {"host_band_gap_eV": 6.21, "stable_charges": null, "transition_levels": [{"charges": "+1/0", "above_valence_band_eV": null, "below_conduction_band_eV": null}]}, "ground_state": {"method": "r²SCAN", "program": "our DFT code", "energy_above_hull_meV_per_atom": 0, "magnetic_order": "none"}, "notes_on_the_results": {"notes": ["VASP then relaxed the perfect cell and three of the defect's structures in DD-RSH-CAM, on the same lattice. The perfect cell's atoms moved by up to 0.04 Å, which gained 0.47 eV, and the defect's structures were given the same moves beforehand. The valence-band top is the perfect cell's highest level, moved by r²SCAN's step from its k-point to the true top. The gap of 6.21 eV is DD-RSH-CAM's by our DFT code on r²SCAN's structure, plus the 0.15 eV by which relaxing widened it at the cell's k-point. DD-RSH-CAM's share of exact exchange falls from 100% at short range to 20% at long range, which is the inverse of the crystal's electronic permittivity, and is half way between at 0.3 Å. Where a band edge is made of d levels whose shell isn't full, DD-RSH-CAM's gap can be far too wide: by 1 to 3 eV in the monoxides from MnO to NiO (Liu et al., 2020, J. Phys.: Condens. Matter 32, 015502). In our tests it is 0.7 eV too wide in TiO₂, whose shell is empty, and in LiCoO₂, whose cobalt has no moment, it is 6.5 eV where HSE06 gives 4.2.", "The study in r²SCAN has these doubts. An electron traps itself beside it by 0.47 eV, and in the perfect crystal by 0.37 eV, so the defect hardly binds it, and the energy and levels at a charge of 0 aren't counted. The hybrid started only from its structures, so a level beside a charge of 0 isn't settled here either.", "With r²SCAN, VASP also relaxed the states that are stable or nearly so in a larger supercell, of 190 atoms whose images lie 13.7 Å apart, and corrected them likewise. That changed their energies by 0.00 eV at +1 and 0.00 eV at 0. DD-RSH-CAM wasn't run in that cell, and its energies at those charges are given the same changes.", "As the Fermi level rises through the gap, the defect's charge seems to go from +1 to 0. (+1/0) isn't settled, and came out 5.06 eV above the valence-band top and 1.14 eV below the conduction-band bottom. No negative state was found to be stable in the gap (but no starting structure put a second electron into the first one's distortion).", "Counting from the valence-band top, the study from r²SCAN's energies, in HSE06's gap of 5.0 eV, has (+1/0) at 4.56 eV. That puts (+1/0) 0.47 eV below HSE06's conduction-band bottom. That study's energy at a charge of 0 isn't plain r²SCAN's, whose self-interaction tends to spread a carrier. The trapped electron's energy is taken from its orbital, as calculated in the same structure without that carrier. Not all of that study's levels are settled.", "At a charge of +1, it has 6 O at 2.02 to 2.24 Å, where Li had 6 O at 2.08 to 2.26 Å. At a charge of 0, with one unpaired electron and 74% of the atoms' spin on one Nb, it has 6 O at 2.02 to 2.25 Å, where Li had 6 O at 2.08 to 2.26 Å.", "The defect's own relaxation in DD-RSH-CAM gained 0.01 eV at +1 and 0.20 eV at 0. With self-interaction taken out, the study in r²SCAN traps an electron 0.47 eV from the conduction-band bottom, at a charge of 0. Methods can differ by half an eV or more on such a carrier, even on one structure.", "The following capture's numbers are only for information, and aren't settled, since its level isn't. At a charge of 0 the defect can capture a hole from the valence-band top, which frees 5.06 eV. The atoms then move, by 1.9 amu^½ Å in mass-weighted distance, and give 0.83 eV to phonons, so the emission peaks at 4.23 eV. Of that relaxation, 0.20 eV is the correction for the cell's size, mostly for the ions' polarisation beyond it. The motion and its forces are only those within the cell. By the forces that set off that motion, the phonons' mean energy is 92 meV, and so the Huang–Rhys factor is 9.0. That makes the band 0.65 eV wide at half its height in the cold, and 0.67 eV at 300 K. The two states' parabolas cross 5.4 eV up, which is the classical barrier to capture without light. Any error in DD-RSH-CAM's gap passes into these energies.", "At a charge of −1 the extra electrons spread widely from each of the search's usual starting structures that settled in PBEsol, whose conduction band lies too low. So four distorted starting structures were relaxed again at a k-point where that band lies 0.21 eV higher. None gave a settled structure with those electrons localised in the gap. A DX centre isn't ruled out.", "This defect has settled charges or levels only in r²SCAN, so no other functional confirms them.", "Across a series of dopants on Li's site in this crystal, r²SCAN, HSE06 and DD-RSH-CAM mostly agree on the trend of the levels that all three give as values. Among 10 dopants, 13 pairs of those levels have the same charges and lie at least 5% of the gap apart in some functional, and all three put 11 of these pairs in the same order. That leaves out any level that one of them doesn't settle, on which they may agree less. On whether a dopant can turn positive, negative, both or neither anywhere in the gap, they agree for 7 of the 7 whose stable charges all three give."]}, "run_times": {"this_property": ["Our DFT code, r²SCAN DFPT permittivity and Born charges with their ground state (10 atoms, 108 k-points, further k-points of its own for the field's response): 11 s on 4 vCPUs (Intel Xeon).", "Our DFT code, RPA@r²SCAN dielectric matrix at one q-point with its ground state (10 atoms, 4 k-points, 950 empty bands, 150 eV screening cutoff): 3 s on 16 vCPUs (AMD EPYC).", "Our DFT code, DD-RSH-CAM single point (10 atoms, 4×4×4 k-mesh): 25 s on 16 vCPUs (AMD EPYC).", "Our DFT code, DD-RSH-CAM's screened stand-in single point with band energies (10 atoms, 4×4×4 k-mesh, bands at 5 k-points): 25 s on 16 vCPUs (AMD EPYC).", "Our DFT code, r²SCAN single point (10 atoms, 108 k-points): 6 s on 4 vCPUs (AMD EPYC).", "Our DFT code, HSE06 single point with band energies (10 atoms, 4×4×4 k-mesh, bands at 5 k-points): 23 s on 16 vCPUs (AMD EPYC).", "Our DFT code, r²SCAN single point with band energies (10 atoms, 6×6×6 k-mesh, bands at 4 k-points): 8 s on 4 vCPUs (AMD EPYC).", "Our DFT code, r²SCAN DFPT Γ-point phonons, permittivity and Born charges with their ground state (10 atoms, 108 k-points, further k-points of its own for the field's response): 26 s on 4 vCPUs (AMD EPYC 9R45).", "pydefect, finite-size charge corrections, 23 runs: 1 to 3 s each on 4 vCPUs, summing to 50 s.", "Its runs, timed or not, include those on the perfect crystal, and the semilocal search for the defect's structures."]}}